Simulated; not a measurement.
{"formula": "Ta5Nb5Si6", "space_group": "Cm", "property": "orbital make-up of the electronic states", "method": {"name": "r²SCAN, with Löwdin's projections of the states", "program": "our DFT code", "known_error": "In our tests on 61 crystals, our DFT code and VASP agreed within 0.05 eV on a centre and 1 point on a share nine times in ten, but another choice of orbitals often changes a share by 10 to 60% of itself, and typically moves a centre by 0.1 eV, or by 0.3 for an early metal's d and 0.7 for a metal's p."}, "notes": ["Our DFT code projects the states on free atoms' orbitals, made orthogonal by Löwdin's method, and our own script averages over energy, so counts and shares are approximate.", "A shell's centre is the mean energy of the middle 80% of its filled states, over all its element's atoms, and its marks are the means around their 10% and 90% points. Its count includes its share of the bonds, so a formally empty shell has one too.", "Energies are from the Fermi level, and states are counted down to −17 eV. A shell may have gaps between its marks, so its centre is a mean and needn't be a level. Weight in a distant band can pull a mark far out, and the centre too.", "Densities of states are of both spins, and are converged to about 5%, except beside narrow peaks and in dips. Those at the Fermi level are averaged over about 0.1 eV, so beside a steep edge they take in its tail.", "The rest of the states lies in shells that aren't named, such as most elements' outer s, or in no orbital, as between the atoms. Most metals' empty p shells aren't projected on, so their neighbours' counts and shares take in part of that weight.", "These states are calculated without spin–orbit coupling, which would split Ta 5d."], "values": {"filled_shells": {"Ta 5d": {"electrons_per_atom": 4.1, "centre_eV": -2.53, "lower_mark_eV": -6.0, "upper_mark_eV": -0.6}, "Nb 4d": {"electrons_per_atom": 4.4, "centre_eV": -2.44, "lower_mark_eV": -6.1, "upper_mark_eV": -0.5}, "Si 3p": {"electrons_per_atom": 2.9, "centre_eV": -3.79, "lower_mark_eV": -6.4, "upper_mark_eV": -1.8}}, "states_at_the_fermi_level_per_eV_per_atom": 0.46, "mean_states_per_eV_per_atom_in_ranges_from_the_fermi_level": {"−1.5 to 0 eV": 0.64, "−0.3 to 0 eV": 0.55, "0 to 0.3 eV": 0.41, "0 to 1.5 eV": 0.48}, "shares_at_the_fermi_level_percent": {"Nb 4d": 44, "Ta 5d": 36, "Si 3p": 10, "the rest": 10}, "states_at_the_fermi_level_per_eV_per_atom_of_its_element": {"Ta 5d": 0.52, "Nb 4d": 0.65, "Si 3p": 0.12}}, "structure": {"cell": {"a": 14.124, "b": 5.094, "c": 9.992, "beta": 134.93}, "sites": [["Ta", "2a", 0, 0, 0], ["Ta", "2a", 0.1503, 0, 0.5908], ["Ta", "2a", 0.5001, 0, 0.4406], ["Ta", "4b", 0.0751, 0.2499, 0.7949], ["Nb", "2a", 0.2945, 0, 0.4388], ["Nb", "2a", 0.3559, 0, 0], ["Nb", "2a", 0.6503, 0, 0.1504], ["Nb", "2a", 0.7943, 0, 0.5908], ["Nb", "2a", 0.856, 0, 0.152], ["Si", "2a", 0.2397, 0, 0.1241], ["Si", "2a", 0.4102, 0, 0.7948], ["Si", "2a", 0.74, 0, 0.7956], ["Si", "2a", 0.911, 0, 0.467], ["Si", "4b", 0.0752, 0.25, 0.2955]], "relaxed_in": "r²SCAN", "starting_structure": "a calculated one from the Alexandria database"}, "ground_state": {"method": "r²SCAN", "program": "our DFT code", "energy_above_hull_meV_per_atom": 54, "magnetic_order": "none"}, "notes_on_the_results": {"notes": ["Within 1.5 eV of the Fermi level the density of states, per eV and atom and averaged over about 0.1 eV, is highest (0.93) at the lower end of that range. Within 1.5 eV of the Fermi level it is lowest (0.39) at +1.05 eV."]}, "run_times": {"this_property": ["Our DFT code, r²SCAN single point with density of states (16 atoms, 8×8×8 k-mesh, 15×15×15 k-mesh for the density of states): 4.4 min on 16 vCPUs (AMD EPYC)."]}}